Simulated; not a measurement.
{"formula": "Ca5Rh2Au", "space_group": "I4/mcm", "property": "optical response and colour of a metal", "method": {"name": "r²SCAN", "program": "dft", "known_error": "In our tests on 21 metals, its reflectance near 633 nm missed the measured one by 4 percentage points in the median, but by 19 to 28 in copper, TiN and AuAl₂, and in an earlier test by 38 in VN."}, "notes": ["The spectrum is that of independent particles, without local fields or spin–orbit coupling. The free electrons' damping isn't calculated, but taken as 0.1 eV. The transitions between bands are smeared by 0.1 eV, and their lifetimes, which would smooth peaks and dips, are left out.", "A reflectance is a flat surface's at normal incidence, and the colour is that of its mirror reflection in daylight. They and ε are means over polarisations. The film is free-standing and has that mean ε, and the sunlight is AM1.5G. The sphere is far smaller than the wavelength, and a value for a range is a mean over photon energy.", "The lowest plasmon is taken as the first energy at which ε₁ rises through zero with an ε₂ under 2, or under 5 if that zero is sharp. The strongest peak of energy loss can lie far higher. Over 8 eV ε₁ often grazes zero, so the plasmon can be many eV wide, and another zero could have counted. Its energy hasn't been tested against measurement."], "structure": {"cell": {"a": 7.652, "c": 14.053}, "sites": [["Ca", "4c", 0, 0, 0], ["Ca", "16l", 0.1697, 0.6697, 0.1361], ["Rh", "8h", 0.377, 0.877, 0], ["Au", "4a", 0, 0, 0.25]], "relaxed_in": "r²SCAN", "starting_structure": "a guess, made by putting other elements into another crystal's structure, and relaxing or resizing it with learned potentials"}, "values": {"unscreened_plasma_energy_of_free_electrons_eV": 2.32, "least_unscreened_plasma_energy_over_polarisations_eV": 2.25, "polarisation_of_plasmon_and_onset": "none, as they are those of the mean ε", "lowest_plasmon_eV": 9.06, "interband_onset_eV": null, "reflectance_percent": {"450 nm": 51, "550 nm": 52, "633 nm": 54, "650 nm": 54}, "permittivity_at_633_nm": {"ε1": -3.4, "ε2": 15}, "interband_ε2": {"0.5 eV": 63, "0.75 eV": 45, "1 eV": 31, "1.25 eV": 20, "1.5 eV": 19, "2 eV": 14, "3 eV": 8.6, "5 eV": 4.0}, "plasmonic_quality_−ε1/ε2_at_633_nm": 0.23, "colour_CIELAB": {"L*": 77, "a*": 2, "b*": 1, "C*": 2}, "sunlight_absorbed_by_an_opaque_piece_percent": 43, "daylight_through_a_10_nm_film_percent": 33, "width_of_hyperbolic_range_eV": 0.0, "absorption_of_a_small_sphere_in_water_um2_per_um3": {"400 to 700 nm": 24, "700 to 1350 nm": 6.9}, "mean_interband_ε2_from_800_to_2500_nm": 34}, "ground_state": {"method": "r²SCAN", "program": "dft", "energy_above_hull_meV_per_atom": 0, "magnetic_order": "none"}, "notes_on_the_results": {"notes": ["The free electrons' plasma energy is 2.32 eV (2.4 across c and 2.2 along c). The mean ε₁ first rises through zero at 0.37 eV, but with an ε₂ of 82 that is too damped to count as a plasmon. The lowest zero that is sharp, or has little loss, is the plasmon at 9.06 eV. By axis, the lowest plasmons are: none under 8 eV (a zero at 0.34 eV is too damped) across c and 4.53 eV (a zero at 1.36 eV is too damped) along c.", "The mean ε₂ of the transitions between bands is already over 1 at 0.3 eV, the lowest energy that is looked at, so no onset is given. A clear window, in which it stays under 1 just above the plasmon, is looked for only where the plasmon lies under 5 eV.", "At 633 nm, depending on the polarisation, it reflects 52% across c and 58% along c, a contrast of 6 points.", "Between 0.5 and 5 eV, a small sphere of it in water absorbs with its most prominent peak at 4.40 eV, where its cross-section for each volume is 104 μm² per μm³ and ε is −2.1 + 3.9i for the polarisation that absorbs most. The sphere's plasmon needs ε₁ near −3.5 and a small ε₂.", "From 4.54 eV to 4.81 eV, ε₁ is negative for one polarisation and positive for another, and that is the widest of several such stretches. But to count as hyperbolic it has to be larger in size than ε₂ in both, and no such range is 0.05 eV wide. Within that stretch it comes nearest at 4.64 eV, where ε is −1.2 + 3.3i across c and 0.84 + 3.6i along c."]}, "run_times": {"this_property": ["r²SCAN single point with independent-particle optics (16 atoms, 147 k-points, 287 bands, k·p interpolation between the k-points): 3.0 min on 4 vCPUs (AMD EPYC)."]}}